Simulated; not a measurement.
{"formula": "NpCm2N4", "space_group": "Pbam", "property": "relaxed structure and formation energy", "method": {"name": "r²SCAN", "program": "dft", "known_error": "On compounds of Pa to Cm in our tests, with or without rVV10, it missed over 50 measured formation enthalpies by 0.07 to 0.08 eV per atom and 147 volumes by 2.2% on average."}, "notes": ["DFT took every step of the relaxation. No distortion of lower symmetry was looked for, except any that an order of spins or orbitals brings, so the crystal may be unstable against one.", "The values with spin–orbit coupling rest on a further run, with no atom moved and the spins started along c. All the others leave it out. With Pa to Cm we haven't tested the coupling's effect on the formation energy against measurement, and it can differ much between functionals and between programs.", "The hull is built from a list of measured and predicted phases of these elements, in the same method. Most of those were relaxed by a learned potential and then loosely by DFT, which in a few left the potential's cell as it was.", "In our tests the cohesive energies of Th to Cm missed by up to 1 eV per atom.", "The density takes Cm's mass number as 247.", "A label such as N1 counts that element's sites, in the structure's order.", "Our list of phases has no other structure of this formula, so none was compared.", "Nearly all the compounds of Cm from which the hull is built are copies of like elements' compounds, so a missing competing phase is likelier than usual.", "A partly filled 5f shell has several states in r²SCAN, and a calculation can end in one that is up to 0.1 eV per atom above the lowest, with another gap and another ranking of the magnetic orders.", "The moments on neptunium are the spins alone, without the orbital moment, which opposes the spin and is usually as large or larger. The real moments on neptunium, and their order, may be quite different, or they may vanish.", "Its two gaps alone don't show whether spin–orbit coupling has inverted the bands.", "With spin–orbit coupling a gap in r²SCAN is usually too narrow, unless the bands are inverted, so it needn't be nearer the real one than the gap without.", "r²SCAN can choose the wrong magnetic order, or give one to a crystal that really has none."], "caution": "Some of these results are doubtful; see the notes after them.", "structure": {"cell": {"a": 5.895, "b": 9.884, "c": 3.552}, "sites": [["Np", "2a", 0, 0, 0], ["Cm", "4h", 0.0634, 0.3229, 0.5], ["N", "4g", 0.1377, 0.8098, 0], ["N", "4h", 0.2277, 0.0448, 0.5]], "relaxed_in": "r²SCAN", "before_relaxation": {"source": "a guess, made by putting other elements into another crystal's structure, with its cell estimated from like compounds, by learned potentials and a fit to DFT's volumes", "space_group": "Pbam", "cell": {"a": 5.96, "b": 9.827, "c": 3.561}, "sites": [["Np", "2a", 0, 0, 0], ["Cm", "4h", 0.068, 0.3223, 0.5], ["N", "4g", 0.1368, 0.8105, 0], ["N", "4h", 0.2236, 0.0472, 0.5]]}}, "values": {"formation_energy_eV_per_atom": -1.556, "energy_above_hull_meV_per_atom": 0, "cohesive_energy_eV_per_atom": 6.0, "band_gap_eV": 0.21, "gap_is_direct": false, "least_direct_gap_eV": 0.53, "density_g_per_cm3": 12.63, "volume_Å3_per_atom": 14.78, "magnetic_order": "ferromagnetic", "kind_of_order_is_decided_in_this_method": true, "net_moment_μB_per_formula_unit": 15.0, "formation_energy_with_spin_orbit_eV_per_atom": -1.585, "band_gap_with_spin_orbit_eV": 0.05, "dimensions_of_bonding": 3, "is_polar": false, "nearest_neighbours_Å": {"Np–N": 2.05, "Cm–N": 2.37}, "neighbours": {"Np": "6 N (2 at 2.05 and 4 at 2.27 Å) and 2 Np at 3.55 Å [NpN₆ octahedron, uneven bonds, angles 77 to 103°]", "Cm": "7 N (6 at 2.37 to 2.52 and 1 at 2.91 Å)", "N1": "1 Np at 2.05 Å and 4 Cm (2 at 2.50 and 2 at 2.51 Å)", "N2": "2 Np at 2.27 Å and 3 Cm (1 at 2.37, 1 at 2.52 and 1 at 2.91 Å)"}, "shortest_distances_of_other_pairs_Å": {"Cm–Cm": 3.28, "Np–Cm": 3.58}, "lowest_mixture_of_other_formulas": [{"formula": "CmN", "space_group": "Fm-3m", "share_of_atoms": 0.571, "formation_energy_eV_per_atom": -1.573, "structure_is_by_analogy": true}, {"formula": "Np16N25", "space_group": "R3", "share_of_atoms": 0.366, "formation_energy_eV_per_atom": -1.52, "structure_is_by_analogy": true}, {"formula": "N2", "space_group": "Pa-3", "share_of_atoms": 0.062, "formation_energy_eV_per_atom": -0.016, "structure_is_from": "the Materials Project"}], "energy_above_that_mixture_meV_per_atom": -100}, "notes_on_the_results": {"notes": ["Through its 6 N, Np shares edges with 2 Np and 8 Cm, and corners with 4 Cm. Through its 7 N, Cm shares faces with 2 Cm, edges with 4 Np and 3 Cm, and corners with 2 Np and 6 Cm.", "The formation energy is relative to α-Np, antiferromagnetic distorted double hcp Cm and N₂ molecules.", "The relaxed crystal is itself among the listed phases, one built by analogy with a form of Sm₂NpN₄.", "Neptunium and curium have no stable isotopes, so this crystal is radioactive.", "The gap depends on the magnetic order: on the k-points of the final runs in r²SCAN, an order with opposed spins at +4.5 meV per Np or Cm atom has a gap about 0.5 eV wider than the given order's.", "The band gap is indirect, from the zone-boundary point k = (0, 0, 0.5) to the zone-boundary point k = (0.5, 0.5, 0.5). Both edges of the gap belong to the majority spin. The least direct gap within one spin lies at the zone-boundary point k = (0, 0, 0.5). r²SCAN puts the filled 5f levels of neptunium too high and the empty ones too low, so the real gap may be much wider than r²SCAN's. Here k is in the reciprocal axes of the conventional cell."]}, "run_times": {"relaxation_and_ground_state": ["r²SCAN single point, 10 runs (spin-polarised): from 45 s (14 atoms, 60 k-points, light settings) to 3.0 min (28 atoms, 32 k-points, light settings) on 4 vCPUs (Intel Xeon), summing to 15 min.", "r²SCAN single point, 15 runs (spin-polarised): from 19 s (28 atoms, 32 k-points, light settings) to 7.2 min (56 atoms, 48 k-points) on 16 vCPUs, summing to 18 min.", "r²SCAN relaxation, 3 runs (spin-polarised, 7 steps): from 2.4 min (14 atoms, 120 k-points) to 15 min (56 atoms, 30 k-points) on 16 vCPUs (Intel Xeon), summing to 20 min.", "r²SCAN single point with band energies, 2 runs (14 atoms, 192 k-points, spin-polarised): 55 s (bands at 27 k-points) and 90 s (bands at 127 k-points) on 16 vCPUs (Intel Xeon).", "r²SCAN single point with band energies (14 atoms, 60 k-points, bands at 19 k-points, spin-polarised): 1.9 min on 4 vCPUs (Intel Xeon).", "r²SCAN+SOC single point with band energies, 2 runs (14 atoms, 60 k-points): 2.8 min (bands at 19 k-points) and 3.0 min (with a search for the band edges over many further k-points) on 16 vCPUs.", "Together these used 13 vCPU-hours."]}}